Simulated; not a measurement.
{"formula": "SnTaS2", "space_group": "P6_3/mmc", "property": "relaxed structure and formation energy", "method": {"name": "r²SCAN", "program": "dft", "known_error": "On compounds other than oxides and halides in our tests, it missed measured formation enthalpies by 0.06 eV per atom and volumes by 1.6% on average. Its competing phases and elements may have used any of our builds. Put on one zero, their energies agreed within 0.13 meV per atom in nine of ten, but about one magnetic run in fifty ended in another state."}, "notes": ["A learned potential took the relaxation's first steps, and DFT finished it. No distortion of lower symmetry was looked for, except any that an order of spins or orbitals brings, so the crystal may be unstable against one.", "The values with spin–orbit coupling rest on a further run, with no atom moved. All the others leave it out.", "The hull is built from a list of measured and predicted phases of these elements, in the same method. Most of those were relaxed by a learned potential and then loosely by DFT, which in a few left the potential's cell as it was.", "In our tests the cohesive energies of 22 transition metals missed by 0.4 eV per atom on average, and a compound carries its elements' errors in proportion.", "The states at the Fermi level are averaged over about 0.1 eV.", "The formation energy is relative to grey Sn, bcc Ta and orthorhombic S₈.", "Our list of phases has no other structure of this formula, so none was compared."], "values": {"formation_energy_eV_per_atom": -0.945, "energy_above_hull_meV_per_atom": 2, "cohesive_energy_eV_per_atom": 5.23, "band_gap_eV": 0.0, "states_at_fermi_level_per_eV_per_atom": 0.25, "unenhanced_sommerfeld_coefficient_mJ_per_K2_per_mol_of_atoms": 0.59, "density_g_per_cm3": 7.19, "volume_Å3_per_atom": 21.01, "magnetic_order": "none", "formation_energy_with_spin_orbit_eV_per_atom": -0.938, "band_gap_with_spin_orbit_eV": 0.0, "states_at_fermi_level_with_spin_orbit_per_eV_per_atom": 0.31, "dimensions_of_bonding": 3, "is_polar": false, "nearest_neighbours_Å": {"Ta–S": 2.47, "Sn–S": 2.83}, "neighbours": {"Sn": "2 S at 2.83 Å (180° apart) and 6 Sn at 3.33 Å", "Ta": "6 S at 2.47 Å and 6 Ta at 3.33 Å [TaS₆ trigonal prism]", "S": "3 Ta at 2.47 Å and 1 Sn at 2.83 Å"}, "lowest_mixture_of_other_formulas": [{"formula": "SnTa3S6", "space_group": "P6_3/mcm", "share_of_atoms": 0.833, "formation_energy_eV_per_atom": -1.137, "structure_is_from": "the Materials Project"}, {"formula": "Sn", "share_of_atoms": 0.167}], "energy_above_that_mixture_meV_per_atom": 2}, "measured": ["Measured at an unlisted temperature: a = 3.298 Å and c = 17.400 Å (Eppinga and Wiegers, Materials Research Bulletin 12, 1057, 1977; COD 1524322). The relaxed volume is 2.5% larger. In the measured cell, the relaxed fractional coordinates put every atom within 0.03 Å of its measured place.", "The measured Debye temperature is 229 K, from the heat capacity, on a polycrystal (Feig et al., Physical Review B, 2020).", "The measured electron–phonon coupling is 0.57, by McMillan's formula, from the Debye and critical temperatures, on a polycrystal (Ash et al., arXiv:2201.12551, 2022).", "The measured superconducting critical temperature is 3 K, by electrical resistivity, on a single crystal (Ma et al., Materials, 2026).", "The measured Sommerfeld coefficient is 4.45 mJ/K² per mole of formula units, at a low temperature, from the heat capacity, on a single crystal (Chen et al., arXiv:1905.01450, 2019).", "Measured: Sommerfeld coefficient 1.11 mJ/(K² mol of atoms) (at a low temperature, from the heat capacity, on a single crystal).", "Measured: density 7.31 g/cm³ (density from cell, neutron powder diffraction).", "Measured: volume 20.49 Å³/atom (diffraction)."], "structure": {"cell": {"a": 3.328, "c": 17.516}, "sites": [["Sn", "2a", 0, 0, 0], ["Ta", "2c", "1/3", "2/3", 0.25], ["S", "4e", 0, 0, 0.1615]], "relaxed_in": "r²SCAN", "before_relaxation": {"source": "a measured one from the Crystallography Open Database", "space_group": "P6_3/mmc", "cell": {"a": 3.298, "c": 17.4}, "sites": [["Sn", "2a", 0, 0, 0], ["Ta", "2c", "1/3", "2/3", 0.25], ["S", "4e", 0, 0, 0.16]]}}, "notes_on_the_results": {"notes": ["Through its 6 S, Ta shares edges with 6 Ta. That count leaves out Sn.", "The relaxed crystal is itself among the listed phases, one from the Materials Project, and the Materials Project or the COD lists a sample in its space group.", "No lower state came from starting with parallel spins. The first, coarse run had moments, which died in the relaxation."]}, "run_times": {"relaxation_and_ground_state": ["r²SCAN single point, 5 runs (8 atoms): from 7 s (242 k-points, light settings) to 16 s (98 k-points, spin-polarised) on 4 vCPUs (AMD EPYC), summing to 58 s.", "r²SCAN relaxation, 3 runs (8 atoms, 5 steps): from 9 s to 11 s (both of those: 363 k-points, spin-polarised) on 16 vCPUs (AMD EPYC), summing to 29 s.", "r²SCAN single point with band energies (8 atoms, 432 k-points, bands at 138 k-points): 9 s on 16 vCPUs (AMD EPYC).", "r²SCAN single point with density of states (8 atoms, 162 k-points, 1,296-point k-mesh for the density of states): 11 s on 4 vCPUs (AMD EPYC).", "r²SCAN+SOC single point with density of states (8 atoms, 162 k-points, 1,296-point k-mesh for the density of states): 17 s on 16 vCPUs (AMD EPYC).", "Together these used 19 vCPU-minutes."]}}